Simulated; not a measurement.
{"material": "amorphous As₂₈Ge₈Se₅₉S₅", "nominal_atomic_percent": {"As": 28.0, "Ge": 8.0, "S": 5.0, "Se": 59.0}, "how_its_cells_were_made": "A learned potential (a NEP) cooled 6 melts of about 100 atoms (starting temperature 1200 K) at 0.7 K/ps, under 0.3 GPa, and another, PET-MAD, annealed them. VASP, in r²SCAN+rVV10 without spin, then relaxed each glass's atoms and volume at 0 K. The melts were cooled under a load, which was chosen to bring six trial glasses near their measured densities. So fast a quench leaves more disorder than a real glass has, and the composition may really crystallise or unmix.", "cell": "Number 5 of 6. One cell's values scatter about the glass's.", "atoms_in_the_cell": {"As": 28, "Ge": 8, "S": 5, "Se": 59}, "structure": {"method": "A learned potential's quench, last relaxed in r²SCAN+rVV10 by our DFT code.", "cubic_cell_side_angstrom": 14.307, "positions_angstrom": {"As": [[1.88, 8.79, 7.46], [4.39, 5.2, 5.28], [2.77, 9.16, 12.0], [0.22, 11.08, 1.82], [2.62, 3.53, 2.62], [5.1, 6.88, 13.85], [0.89, 13.25, 6.5], [9.83, 0.55, 8.63], [1.76, 8.69, 3.93], [10.78, 5.25, 4.88], [1.75, 2.21, 7.25], [10.84, 13.71, 11.89], [11.56, 12.0, 8.78], [2.19, 5.53, 9.36], [3.42, 0.54, 9.89], [13.98, 3.14, 0.84], [6.64, 13.41, 8.67], [9.43, 8.31, 13.93], [7.55, 3.72, 4.51], [2.44, 10.96, 3.17], [5.43, 10.08, 7.05], [3.41, 2.7, 12.42], [11.98, 7.98, 2.89], [7.54, 5.7, 6.99], [9.59, 13.15, 0.4], [8.92, 5.25, 11.07], [5.56, 11.98, 1.51], [13.9, 10.74, 12.44]], "Ge": [[10.15, 10.56, 2.13], [8.65, 2.22, 1.97], [4.18, 0.13, 14.22], [8.69, 10.9, 7.13], [5.31, 6.59, 9.9], [10.18, 5.27, 1.1], [12.17, 4.5, 12.53], [0.2, 1.45, 3.78]], "S": [[9.39, 12.63, 2.6], [0.31, 0.59, 7.95], [4.9, 1.88, 10.91], [10.65, 3.13, 1.4], [12.72, 13.62, 13.17]], "Se": [[0.07, 8.64, 2.06], [4.95, 2.39, 14.28], [7.03, 3.92, 2.16], [11.57, 10.42, 0.33], [5.8, 9.15, 13.21], [7.84, 8.92, 12.14], [12.21, 6.03, 0.08], [13.09, 12.94, 5.3], [3.88, 8.47, 9.87], [3.89, 1.12, 7.63], [12.7, 5.59, 10.5], [8.39, 6.04, 14.08], [4.1, 10.03, 1.72], [3.99, 13.71, 2.15], [2.75, 7.26, 13.42], [7.53, 11.24, 9.18], [3.84, 8.47, 6.02], [1.98, 0.26, 4.79], [9.71, 2.9, 7.92], [1.12, 6.48, 7.4], [9.74, 6.64, 6.59], [1.74, 4.34, 0.55], [0.35, 9.56, 5.69], [4.73, 12.81, 10.0], [8.08, 0.41, 10.24], [1.37, 11.27, 14.03], [8.74, 1.57, 4.23], [10.79, 9.95, 7.74], [8.71, 13.03, 6.01], [5.41, 2.98, 5.29], [0.49, 8.66, 11.49], [13.71, 2.74, 12.78], [1.19, 3.34, 9.38], [10.11, 3.45, 12.04], [8.26, 9.22, 1.52], [12.46, 0.83, 4.83], [7.25, 7.39, 8.76], [11.77, 0.69, 10.1], [6.37, 6.52, 4.9], [5.02, 12.27, 5.92], [7.99, 0.68, 0.33], [0.58, 0.95, 1.49], [6.89, 12.55, 4.56], [10.7, 6.79, 10.42], [0.41, 12.32, 10.73], [5.63, 5.46, 11.97], [3.69, 5.62, 2.97], [13.89, 11.21, 8.86], [12.76, 6.67, 4.77], [8.04, 3.78, 9.26], [0.58, 3.78, 4.0], [5.4, 12.56, 13.44], [9.57, 6.39, 3.14], [7.39, 9.41, 5.81], [4.38, 4.86, 8.58], [11.17, 9.84, 4.14], [11.74, 14.17, 0.79], [2.25, 0.57, 12.91], [10.89, 11.45, 11.0]]}}, "density": {"method": "The volume that VASP's r²SCAN+rVV10 gave after the learned potential's quench.", "known_error": "It was about 4% under the measured density in 32 chalcogenide glasses and films.", "g_per_cm3": 4.25}, "thermal_conductivity": {"method": "Calculated by the harmonic theory of Allen and Feldman, in r²SCAN+rVV10 without spin, by our plane-wave PAW DFT code. That relaxed the cell's atoms again at its volume, to 0.003 eV/Å, and found its force constants by perturbation theory, at 300 eV and Γ. They were interpolated to 4×4×4 wavevectors, with the long-ranged forces of the Born charges. A mode's diffusivity sums its couplings to the others by the heat flux, and we gave that sum's delta function a Gaussian's standard deviation of 0.41 meV, which is four spacings of the lower half of the modes. The modes have Bose–Einstein statistics, and the structure is frozen at every temperature. Anharmonicity, the long free paths of sound waves, any electrons' heat and a film's interfaces are left out.", "known_error": "It usually reads low, and it failed its check on changes. For about 35 chalcogenide glasses and films at room temperature, it gave a median of about 0.75 of the measured value, and 0.6 to 1.15 for eight in ten. Most bulk selenides read about 0.7, as did Ge₂Sb₂Te₅, the best-measured film, while one laboratory's films and two Te-rich glasses mostly read high. It followed the changes among bulk Ge–Ga–Se glasses, but among like tellurides it did worse than assuming none. Other temperatures are unchecked, and many such glasses soften or crystallise below 600 K.", "at_300_k_w_per_m_k": 0.139, "along_x_y_and_z_at_300_k_w_per_m_k": [0.13, 0.141, 0.146], "by_temperature_w_per_m_k": {"100 K": 0.124, "150 K": 0.133, "200 K": 0.136, "250 K": 0.138, "300 K": 0.139, "400 K": 0.14, "500 K": 0.141, "600 K": 0.141}}, "dielectric_response": {"method": "Perturbation theory in r²SCAN+rVV10 by our DFT code, on one shifted k-point, with the ions' part from the harmonic modes at Γ. One soft mode can dominate that part in a cell.", "known_error": "These weren't checked against measurements, and defect levels in a quenched cell's gap can inflate them. In 99 chalcogenide cells the electronic constant was a median 6% above that of a method in VASP, and the static one 9%.", "electronic_dielectric_constant": 7.36, "static_dielectric_constant": 11.1, "mean_born_charges_e": {"As": 1.86, "Ge": 2.36, "S": -1.28, "Se": -1.1}}, "run_times": ["r²SCAN+rVV10 relaxation, perturbation theory with a field and Allen–Feldman sums in our DFT code (100 atoms): 990 s on 16 vCPUs (AMD EPYC)."]}